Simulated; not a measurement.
{"formula": "Rb2MoO2F4", "space_group": "Ama2", "property": "point defect", "of": {"defect": "F vacancy", "site": ["F", "8c", 0.0694, 0.378, 0.7449]}, "method": {"name": "DD-RSH-CAM supercell at one k-point, with the atoms held where r²SCAN left them after a search in PBEsol, and corrected for its size", "program": "VASP 6.6.1, with our DFT code for the band gap and the permittivities, and pydefect 0.10.1 for the correction", "known_error": "Seven anion vacancies' levels were 0.2 eV from measured ones on average."}, "notes": ["VASP then ran DD-RSH-CAM on three of the defect's structures and on the perfect cell, with the atoms held. Those are the states that were stable in r²SCAN or might become so, and the hybrid hasn't tested any other charge. The valence-band top is the perfect cell's highest level, moved by r²SCAN's step from its k-point to the true top, and the gap of 8.1 eV is DD-RSH-CAM's by our DFT code. DD-RSH-CAM's share of exact exchange falls from 100% at short range to 41% at long range, which is the inverse of the crystal's electronic permittivity, and is half way between at 0.3 Å. Where a band edge is made of d levels whose shell isn't full, DD-RSH-CAM's gap can be far too wide: by 1 to 3 eV in the monoxides from MnO to NiO (Liu et al., 2020, J. Phys.: Condens. Matter 32, 015502). In our tests it is 0.7 eV too wide in TiO₂, whose shell is empty, and in LiCoO₂, whose cobalt has no moment, it is 6.5 eV where HSE06 gives 4.2.", "The remaining notes are on the crystal's structure and ground state.", "In a wide-gap oxide of Ti, V, Nb, Ta, Mo or W, the gap in r²SCAN is typically 0 to 15% below the measured edge of absorption, by our tests."], "caution": "Some of these results are doubtful; see the notes after them.", "values": {"stable_charges": null, "transition_levels": null}, "structure": {"cell": {"a": 7.06, "b": 14.106, "c": 6.044}, "sites": [["Rb", "4b", 0.25, 0.0475, 0], ["Rb", "4b", 0.25, 0.2282, 0.4877], ["Mo", "4b", 0.25, 0.385, 0.0106], ["O", "8c", 0.0619, 0.3839, 0.1918], ["F", "4b", 0.25, 0.018, 0.458], ["F", "4b", 0.25, 0.2475, 0.974], ["F", "8c", 0.0694, 0.378, 0.7449]], "relaxed_in": "r²SCAN", "starting_structure": "a calculated one from the Materials Project"}, "ground_state": {"method": "r²SCAN", "program": "our DFT code", "energy_above_hull_meV_per_atom": 0, "magnetic_order": "none"}, "notes_on_the_results": {"notes": ["Charges from +1 to −1 were calculated, in a supercell of 72 atoms whose images lie 10.4 Å apart. There, at one mean-value k-point, away from Γ, VASP relaxed six defect structures with PBEsol, and then, with r²SCAN, the best at each charge that the defect held. A relaxation stops, often at its first step in the second functional, once it is predicted to gain under 4 meV more in the first or 8 meV in the second, and that gain is counted. One that runs out of steps may have up to 50 meV left. The size correction (after Kumagai and Oba) uses a static permittivity of 6.1 to 7.8 by axis. Of three sites it is on the one that is lowest at a charge of +1, by 0.01 and 0.03 eV in PBEsol. Its other charges were started only there, and on another site its levels may differ.", "Its levels in DD-RSH-CAM aren't settled, since not every run finished soundly.", "Counting from the valence-band top, the study from r²SCAN's energies, in HSE06's gap of 5.1 eV, has (+1/0) at 4.17 eV. That puts (+1/0) 0.94 eV below HSE06's conduction-band bottom.", "These further numbers aren't settled. By DD-RSH-CAM's own states, at +1 and 0, (+1/0) lies 2.20 eV below the conduction-band bottom.", "Another form of this crystal is 1 meV per atom lower, so this one may be unstable to a distortion that this supercell can't hold."]}, "run_times": {"this_property": ["Our DFT code, r²SCAN DFPT permittivity and Born charges with their ground state (18 atoms, 36 k-points, further k-points of its own for the field's response): 14 s on 16 vCPUs (Intel Xeon).", "Our DFT code, RPA@r²SCAN dielectric matrix at one q-point with its ground state (18 atoms, 4 k-points, 1,256 empty bands, 150 eV screening cutoff): 27 s on 16 vCPUs (AMD EPYC).", "Our DFT code, DD-RSH-CAM single point (18 atoms, 3×3×3 k-mesh): 61 s on 16 vCPUs (Intel Xeon).", "Our DFT code, DD-RSH-CAM's screened stand-in single point with band energies (18 atoms, 3×3×3 k-mesh, bands at 2 k-points): 1.9 min on 16 vCPUs (Intel Xeon).", "Our DFT code, r²SCAN single point (18 atoms, 36 k-points): 19 s on 4 vCPUs (Intel Xeon).", "Our DFT code, HSE06 single point with band energies (18 atoms, 3×3×3 k-mesh, bands at 2 k-points): 37 s on 16 vCPUs (AMD EPYC).", "Our DFT code, r²SCAN single point with band energies (18 atoms, 72 k-points, bands at 4 k-points): 32 s on 4 vCPUs (Intel Xeon).", "Our DFT code, r²SCAN DFPT Γ-point phonons, permittivity and Born charges with their ground state (18 atoms, 36 k-points, further k-points of its own for the field's response): 31 s on 16 vCPUs (AMD EPYC).", "pydefect, finite-size charge corrections, 7 runs: 2 s each on 4 vCPUs, summing to 14 s.", "Its runs, timed or not, include those on the perfect crystal, and the semilocal search for the defect's structures."]}}